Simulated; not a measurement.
{"formula": "CaCu4Ag8", "space_group": "I4/mmm", "property": "optical response and colour of a metal", "method": {"name": "r²SCAN", "program": "dft", "known_error": "In our tests on 21 metals, its reflectance near 633 nm missed the measured one by 4 percentage points in the median, but by 19 to 28 in copper, TiN and AuAl₂, and in an earlier test by 38 in VN."}, "notes": ["The spectrum is that of independent particles, without local fields or spin–orbit coupling. The free electrons' damping isn't calculated, but taken as 0.1 eV. The transitions between bands are smeared by 0.1 eV, and their lifetimes, which would smooth peaks and dips, are left out.", "A reflectance is a flat surface's at normal incidence, and the colour is that of its mirror reflection in daylight. They and ε are means over polarisations. The film is free-standing and has that mean ε, and the sunlight is AM1.5G. The sphere is far smaller than the wavelength, and a value for a range is a mean over photon energy.", "r²SCAN puts the filled d bands of Cu and Ag too high, so any transitions from them begin too low, in a true metal by some tenths of an eV.", "The lowest plasmon is taken as the first energy at which ε₁ rises through zero with an ε₂ under 2, or under 5 if that zero is sharp. The strongest peak of energy loss can lie far higher."], "structure": {"cell": {"a": 9.2, "c": 5.105}, "sites": [["Ca", "2a", 0, 0, 0], ["Cu", "8f", 0.25, 0.25, 0.25], ["Ag", "8i", 0.3481, 0, 0], ["Ag", "8j", 0.2816, 0.5, 0]], "relaxed_in": "r²SCAN", "starting_structure": "a calculated one from the Alexandria database"}, "values": {"unscreened_plasma_energy_of_free_electrons_eV": 6.8, "least_unscreened_plasma_energy_over_polarisations_eV": 6.45, "polarisation_of_plasmon_and_onset": "none, as they are those of the mean ε", "lowest_plasmon_eV": 7.52, "interband_onset_eV": null, "reflectance_percent": {"450 nm": 56, "550 nm": 73, "633 nm": 85, "650 nm": 86}, "permittivity_at_633_nm": {"ε1": -14, "ε2": 5.2}, "interband_ε2": {"0.5 eV": 70, "0.75 eV": 49, "1 eV": 30, "1.25 eV": 18, "1.5 eV": 8.8, "2 eV": 4.5, "3 eV": 5.7, "5 eV": 3.6}, "plasmonic_quality_−ε1/ε2_at_633_nm": 2.8, "colour_CIELAB": {"L*": 89, "a*": 2, "b*": 15, "C*": 15}, "sunlight_absorbed_by_an_opaque_piece_percent": 20, "daylight_through_a_10_nm_film_percent": 48, "width_of_hyperbolic_range_eV": 0.0, "absorption_of_a_small_sphere_in_water_um2_per_um3": {"400 to 700 nm": 32, "700 to 1350 nm": 1.7}, "mean_interband_ε2_from_800_to_2500_nm": 32}, "ground_state": {"method": "r²SCAN", "program": "dft", "energy_above_hull_meV_per_atom": 39, "magnetic_order": "none"}, "notes_on_the_results": {"notes": ["The free electrons' plasma energy is 6.80 eV (7.0 across c and 6.4 along c). With the transitions between bands, the lowest plasmon lies at 7.52 eV, where the mean ε₁ rises through zero and ε₂, with the free electrons' part, is 1.7. By axis, the lowest plasmons are: 7.41 eV across c and 7.54 eV along c.", "Up to 8 eV, the mean ε₂ of the transitions between bands has a local peak of 5.7 at 2.9 eV. It is already over 1 at 0.3 eV, the lowest energy that is looked at, so no onset is given. A clear window, in which it stays under 1 just above the plasmon, is looked for only where the plasmon lies under 5 eV.", "At 633 nm, depending on the polarisation, it reflects 86% across c and 82% along c, a contrast of 3 points by the unrounded values.", "The absorption of a small sphere of it in water has no strong, clear peak between 0.5 and 5 eV, but rises to 103 μm² per μm³ by 5 eV. The sphere's plasmon needs ε₁ near −3.5 and a small ε₂.", "From 7.42 eV to 7.54 eV, ε₁ is negative for one polarisation and positive for another. But to count as hyperbolic it has to be larger in size than ε₂ in both, and no such range is 0.05 eV wide. Within that stretch it comes nearest at 7.53 eV, where ε is 0.02 + 1.8i across c and −0.02 + 1.6i along c."]}, "run_times": {"this_property": ["r²SCAN single point with independent-particle optics (13 atoms, 320 k-points, 80-point k-mesh for the optics, 191 bands, k·p interpolation between the k-points): 4.1 min on 4 vCPUs (Intel Xeon)."]}}